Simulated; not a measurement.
{"formula": "Au4Ga3Sn", "space_group": "Pmm2", "property": "Mössbauer parameters", "of": {"nucleus": "119Sn"}, "method": {"name": "r²SCAN", "program": "our DFT code", "known_error": "In our tests its isomer shifts missed 27 measured ones by 0.12 mm/s on average, and its splittings were typically a quarter off, and too large for tin(II)."}, "notes": ["The parameters are for atoms at rest. Velocities are for the γ ray of 23.87 keV. The splitting has the sign of eQVzz, for the excited level's tabulated quadrupole moment Q of −132 mb (Stone, IAEA, INDC(NDS)-0833, 2021).", "The isomer shift is against CaSnO₃ or SnO₂, from the density at the nucleus by a straight line that is fitted to the measured shifts of 27 sites. How well it ranks similar crystals hasn't been tested.", "Spin–orbit coupling is left out, which can move the gradients at and beside Au and Sn. In our tests it moved some heavy elements' by next to nothing, and Bi's in Bi₂Se₃ by over half."], "caution": "The crystal's structure or ground state is in some doubt; see the notes after the results.", "structure": {"cell": {"a": 3.563, "b": 4.031, "c": 10.577}, "sites": [["Au", "1a", 0, 0, 0], ["Au", "1b", 0, 0.5, 0.1999], ["Au", "1c", 0.5, 0, 0.4852], ["Au", "1d", 0.5, 0.5, 0.6767], ["Ga", "1a", 0, 0, 0.7276], ["Ga", "1b", 0, 0.5, 0.4454], ["Ga", "1c", 0.5, 0, 0.2398], ["Sn", "1d", 0.5, 0.5, 0.9343]], "relaxed_in": "r²SCAN", "starting_structure": "a guess, made by putting other elements into another crystal's structure, and relaxing or resizing it with learned potentials"}, "values": {"sites": {"Sn": {"isomer_shift_mm_per_s": 2.31, "quadrupole_splitting_mm_per_s": 0.51, "Vzz_1e21_V_per_m2": -6.07, "asymmetry": 0.33, "Vzz_axis": "along b"}}}, "ground_state": {"method": "r²SCAN", "program": "our DFT code", "energy_above_hull_meV_per_atom": 78, "magnetic_order": "none"}, "repeats": [{"of": "a Mössbauer calculation", "report": ["Mössbauer parameters of ¹¹⁹Sn, by VASP in r²SCAN, for the crystal at rest and without moments. Every atom is held where it was in our DFT code's calculation of the quadrupole splitting.", "Sn: quadrupole splitting +0.49 mm/s, from Vzz = −5.83 along b and η = 0.29.", "Vzz is in 10²¹ V/m², and the splitting is for Q = −132 mb.", "Spin–orbit coupling is left out, which can move the gradients at and beside Au and Sn.", "By ABINIT in r²SCAN, with every atom held where it was in our DFT code's calculation, the isomer shift of ¹¹⁹Sn is +2.31 mm/s at Sn. ABINIT freezes the core electrons, so it has a straight-line calibration of its own, which misses 27 measured sites by 0.12 mm/s on average.", "ABINIT's shift is for our DFT code's structure, and comes from a line of its own, fitted to nearly the same measured crystals. The number of sites follows from the structure, which the repeat holds, so it isn't checked."]}], "notes_on_the_results": {"notes": ["By Löwdin's projections, Sn's valence shell holds 1.61 s and 2.57 p electrons, of which the p orbital along the axis of Vzz holds 0.90 electrons, and the two across it 0.83 each on average. These counts move charge from anions to cations, so they compare only between sites with like neighbours, and to about 0.03 electron. In our tests an imbalance of under 0.2 electron followed the gradient poorly. In a few test crystals an s electron was worth about +3.6 mm/s of shift, and a p electron −0.4.", "The remaining notes are on the crystal's structure and ground state.", "The crystal's relaxation moved far from the starting structure."]}, "run_times": {"this_property": ["Our DFT code, r²SCAN single point with electric field gradients, 2 runs (8 atoms): 27 s (1,152 k-points) and 47 s (2,550 k-points) on 16 vCPUs (AMD EPYC).", "Our DFT code, r²SCAN single point (8 atoms, 540 k-points): 62 s on 4 vCPUs (AMD EPYC).", "Together these used 24 vCPU-minutes."]}}